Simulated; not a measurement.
{"guest": "Al", "face": "CoSi₂(110)", "about": "Al in place of Co, from the face inwards. That bears on whether it gathers at the face of a growing film of CoSi2, or is buried in it. The face was cut from the crystal with a = 5.35 Å, with Co and Si outermost.", "method": "Plane-wave PAW DFT in VASP 6.6.1, with its usual datasets at 450 eV. rev-vdW-DF2 made the structures, from the proposals of the learned potential PET-MAD. RPBE, BEEF-vdW and r²SCAN+rVV10 are single points on those, with all lengths scaled to each one's own lattice. The face is an ideal one, in a small cell with no other defect, and energies are electronic unless they say otherwise. The slab is Co24Si48, 9.5 Å thick with its lowest 24 atoms held, in a cell of 0.81 nm² by 23 Å. Its k-mesh is 2×2 shifted for structures and 4×4 shifted for energies, which are extrapolated from a Gaussian smearing of 0.2 eV, and have a dipole correction. The slab's runs have no spin, and each state was tested for a magnet from one start in rev-vdW-DF2. Against rev-vdW-DF2's, lengths are +0.7% in RPBE, +0.2% in BEEF-vdW, -0.7% in r²SCAN+rVV10. The guest is counted from solid Al, and the atom that it replaces from ferromagnetic solid Co, which needn't be in equilibrium with this compound.", "search": "One Co atom was replaced in each of 3 of its planes. At each site, PET-MAD relaxed 32 starts up to 1.5 Å off the site, and DFT the lowest one or two that stayed within 2.4 Å of it and left the other atoms on theirs. Any structure in which whole planes of the film had slid was set aside, even if lower, since these values are for the unfaulted film. The guest may be lower between the atoms, on top of the face, or where a neighbour has filled the site, none of which is sought here, and nor is any barrier.", "known_errors": ["Our check against measurements, mostly quoted ones, had only lone atoms in pure metals, with no halogen and only two on a lattice site. It added the interstitials' zero-point energies. For the deepest H's energy against the enthalpy of solution in the bulk, in 14 cases (H), rev-vdW-DF2 was off by a mean 0.11 eV (24% of their mean size), and by 21% in the changes between them, which met our mark. The first figure is 42% in RPBE, 52% in BEEF-vdW and 23% in r²SCAN+rVV10. For the face's state against the deepest, beside the enthalpy of segregation, in 15 cases (C, S, Si and H), rev-vdW-DF2 was off by a mean 0.29 eV (23% of their mean size), and by 56% in the changes between them, which missed our mark. The first figure is 25% in RPBE, 25% in BEEF-vdW and 30% in r²SCAN+rVV10. Those on a lattice site were off by 0.70 eV (50%) and 0.75 eV (79%), against measurements that we had marked beforehand as weak.", "In random samples, the differences between a case's states and tops moved by a mean 0.01 eV (1% of their mean size) and at most 0.10 eV, in 174 cases, with two more k-points each way in rev-vdW-DF2. Lone atoms' formation energies then moved by a mean 0.01 eV (1% of their mean size) and at most 0.14 eV, in 171 cases. The Bader charges' grid wasn't tested.", "Our DFT code, a second code with its own datasets, differed on the energies between states and tops by a mean 0.02 eV (1% of their mean size) and at most 0.14 eV, in 122 cases, and in r²SCAN+rVV10 by a mean 0.02 eV (1% of their mean size) and at most 0.15 eV, in 122 cases. It didn't repeat the formation energies.", "On lattice sites, a larger slab moved those differences in rev-vdW-DF2 by a mean 0.11 eV (13% of their mean size) and at most 0.53 eV, in 18 cases, and the formation energies by a mean 0.09 eV (5% of their mean size) and at most 0.59 eV, in 20 cases.", "Between the atoms, a larger slab moved those differences in rev-vdW-DF2 by a mean 0.08 eV (4% of their mean size) and at most 0.37 eV, in 9 cases, and the formation energies by a mean 0.05 eV (4% of their mean size) and at most 0.20 eV, in 9 cases.", "With three times the starts, on the same potential, 1 of 119 states and 1 of 15 tops were new or over 0.05 eV lower."], "sites": [{"site_under_the_outermost_atoms_Å": 0.0, "the_guest_lies": "in the site", "formation_energy_eV": {"rev-vdW-DF2": 0.6, "RPBE": 0.75, "BEEF-vdW": 0.69, "r²SCAN+rVV10": 0.49, "range": "0.26 eV, 41% of their mean size", "signs": "agree"}, "energy_over_that_at_3.8_Å_eV": {"rev-vdW-DF2": -1.77, "RPBE": -1.51, "BEEF-vdW": -1.55, "r²SCAN+rVV10": -1.85, "range": "0.34 eV, 20% of their mean size", "signs": "agree"}, "in_rev-vdW-DF2": {"move_off_the_site_Å": 0.55, "height_over_the_clean_face's_outermost_atoms_Å": 0.55, "nearest_neighbours_Å": {"Si": [2.59, 2.59, 2.59, 2.59, 2.73, 2.73]}, "bader_charge_e": 1.23, "largest_move_of_a_film_atom_Å": 0.28, "it_and_its_neighbours_Å": "Al 0.00 0.00 0.55; Si -2.55 -0.03 0.09; Si 0.82 -2.41 0.09; Si -0.82 2.42 0.09; Si 2.55 0.03 0.09; Si -0.75 -1.06 -1.85; Si 0.75 1.06 -1.84"}}, {"site_under_the_outermost_atoms_Å": 1.9, "the_guest_lies": "in the site", "formation_energy_eV": {"rev-vdW-DF2": 2.21, "RPBE": 2.22, "BEEF-vdW": 2.18, "r²SCAN+rVV10": 2.23, "range": "0.05 eV, 2% of their mean size", "signs": "agree"}, "energy_over_that_at_3.8_Å_eV": {"rev-vdW-DF2": -0.15, "RPBE": -0.04, "BEEF-vdW": -0.07, "r²SCAN+rVV10": -0.11, "range": "0.11 eV, of values near zero", "signs": "agree"}, "in_rev-vdW-DF2": {"move_off_the_site_Å": 0.2, "height_over_the_clean_face's_outermost_atoms_Å": -1.73, "nearest_neighbours_Å": {"Si": [2.52, 2.52, 2.52, 2.52, 2.52, 2.52, 2.54, 2.54]}, "bader_charge_e": 1.57, "largest_move_of_a_film_atom_Å": 0.44, "it_and_its_neighbours_Å": "Al 0.00 0.00 -1.73; Si 2.52 0.01 -1.80; Si -0.83 2.38 -1.79; Si 0.83 -2.38 -1.80; Si -2.52 -0.01 -1.79; Si -0.80 -1.13 0.38; Si 0.79 1.13 0.38; Si 0.79 1.12 -3.87; Si -0.80 -1.12 -3.87"}}, {"site_under_the_outermost_atoms_Å": 3.8, "the_guest_lies": "in the site", "formation_energy_eV": {"rev-vdW-DF2": 2.36, "RPBE": 2.27, "BEEF-vdW": 2.24, "r²SCAN+rVV10": 2.34, "range": "0.12 eV, 5% of their mean size", "signs": "agree"}, "in_rev-vdW-DF2": {"move_off_the_site_Å": 0.21, "height_over_the_clean_face's_outermost_atoms_Å": -3.59, "nearest_neighbours_Å": {"Si": [2.52, 2.52, 2.52, 2.52, 2.53, 2.53, 2.57, 2.57]}, "bader_charge_e": 1.59, "largest_move_of_a_film_atom_Å": 0.42, "it_and_its_neighbours_Å": "Al 0.00 0.00 -3.59; Si -0.85 2.36 -3.79; Si 0.85 -2.36 -3.79; Si 2.51 -0.01 -3.79; Si -2.51 0.01 -3.79; Si 0.79 1.11 -1.45; Si -0.79 -1.11 -1.45; Si -0.80 -1.14 -5.75; Si 0.80 1.14 -5.75"}}], "doubts": ["Some of these results are doubtful; see the notes after them."], "notes_on_the_results": {"doubts": ["The state at 1.9 Å isn't the lowest that was found. A structure with the guest over 2.4 Å from the site lies 0.96 eV lower, in rev-vdW-DF2 on the structures' mesh, and such structures weren't sought for themselves."]}, "run_times": ["rev-vdW-DF2 single points on a crystal at several volumes in VASP, 3 runs (1 to 3 atoms): 364 to 432 s each on 16 vCPUs (AMD EPYC).", "RPBE single points on a crystal at several volumes in VASP, 3 runs (1 to 3 atoms): 19 to 76 s each on 16 vCPUs (AMD EPYC).", "BEEF-vdW single points on a crystal at several volumes in VASP, 3 runs (1 to 3 atoms): 347 to 445 s each on 16 vCPUs (AMD EPYC).", "r²SCAN+rVV10 single points on a crystal at several volumes in VASP, 3 runs (1 to 3 atoms): 100 to 214 s each on 16 vCPUs (AMD EPYC).", "a search with the learned potential PET-MAD, 4 runs (72 atoms): 57 to 105 s each on 16 vCPUs (AMD EPYC, Intel Xeon).", "rev-vdW-DF2 relaxation of a slab in VASP, with the learned potential PET-MAD choosing the steps, 6 runs (72 atoms): 358 to 555 s each on 16 vCPUs (AMD EPYC, Intel Xeon).", "rev-vdW-DF2 single point on a slab in VASP, with Bader's charges by critic2, 4 runs (72 atoms): 538 to 771 s each on 16 vCPUs (AMD EPYC, Intel Xeon).", "RPBE, BEEF-vdW and r²SCAN+rVV10 single points on a slab in VASP, 4 runs (72 atoms): 2,186 to 3,914 s each on 16 vCPUs (AMD EPYC, Intel Xeon).", "rev-vdW-DF2 test for spin in VASP, 4 runs (72 atoms): 651 to 2,648 s each on 16 vCPUs (AMD EPYC)."]}